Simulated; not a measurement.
{"material": "amorphous Si₈₄P₁₆ oxide", "family": "silicate glasses and oxynitrides", "design": {"base": "Si", "second": "P", "second_percent": 16, "third": null, "third_percent": 0, "fourth": null, "fourth_percent": 0, "nitrogen": 0}, "nominal_atomic_percent": {"O": 67.53, "P": 5.19, "Si": 27.27}, "method": "One cell of this glass, which learned potentials quenched from the melt and DFT then relaxed. One cell's values scatter about the glass's. Springs kept the hot anions from pairing. So fast a quench leaves more disorder than a real glass has, and the composition may really crystallise or unmix. VASP then calculated the cells in r²SCAN+rVV10 at one k-point, without spin. A cell counts as relaxed if no force is over 0.15 eV/Å. A learned potential proposes how the ions follow a strain or a field, and directions in which it slides are pinned. That can leave one cell's modulus a fifth too high. The moduli are Voigt's averages, an upper bound. Neighbours are counted within 1.32 times the cation's usual distance to its three nearest anions, and their means are over the cations. The mean bond length averages each kind of bond's median. The formation energy is from the elements' crystals and molecules, whose runs had their own cutoff and k-meshes, with no correction. The electrons' responses are plain r²SCAN's. The spectrum is of independent electrons on a finer mesh, with the empty bands raised by HSE06's shift. Tauc's line is fitted where α is 30,000 to 200,000 per cm, and no gap is given where it ends well below the cells' lowest transitions. The index is at 633 nm, from ε∞ in a finite field, with that spectrum's dispersion.", "check_against_measurements": {"summary": "Against measurements on dense films and bulk glasses of oxides and oxynitrides, this method's mean error, and its root-mean-square error in a change, were: density 1% low and 5% (45 cases); Young's modulus 18% low and 21% (29 cases); index 1% high and 3% (34 cases); dielectric constant κ 3% low and 37% (76 cases); Tauc gap 13% low and 23% (31 cases, and 1 with no value). Over amorphous materials of all sorts, they were 1% high and 2% for 50 bond lengths, and 1% high and 13% for 53 coordination numbers. No formation energy or thermal conductivity was compared.", "properties": {"density": {"bar": "met", "least_change_taken_as_resolved": "12%"}, "Young's modulus": {"bar": "missed, with an error in a change of 21% (23% among films), against a bar of 11% and 64% for predicting no change", "least_change_taken_as_resolved": "26%"}, "refractive index": {"bar": "missed, with an error in a change of 4.1% among films, against a bar of 3.5% and 19% for predicting no change", "least_change_taken_as_resolved": "7%"}, "dielectric constant κ": {"bar": "missed, with an error in a change of 37% (45% among films), against a bar of 15% and 90% for predicting no change", "least_change_taken_as_resolved": "57%"}, "Tauc gap": {"bar": "missed, with an error in a change of 23%, against a bar of 9% and 39% for predicting no change", "least_change_taken_as_resolved": "26%"}, "mean bond length": {"bar": "missed, with an error in a change of 2.7% among films, against a bar of 2% and 22% for predicting no change", "least_change_taken_as_resolved": "4%"}, "mean coordination number": {"bar": "missed, with an error in a change of 13% (15% among films), against a bar of 10% and 69% for predicting no change", "least_change_taken_as_resolved": "17%"}}}, "atoms_in_the_cell": {"O": 66, "P": 4, "Si": 28}, "density_g_per_cm3": 2.43, "youngs_modulus_gpa": 67.731, "mean_coordination": 4.031, "mean_bond_length_angstrom": 1.613, "formation_energy_ev_per_atom": -2.866, "static_dielectric_constant": 4.1, "refractive_index": 1.504, "tauc_gap_ev": 7.899, "bulk_modulus_gpa": 35.673, "shear_modulus_gpa": 28.614, "electronic_dielectric_constant": 2.237, "hse06_gap_between_levels_at_gamma_ev": 6.322, "failures": [], "structure_from_the_learned_potential": {"cubic_cell_side_angstrom": 11.025, "positions_angstrom": {"O": [[5.704, 8.798, 9.685], [2.982, 1.488, 1.382], [10.915, 2.12, 4.006], [3.769, 2.388, 7.476], [7.967, 7.177, 0.813], [0.151, 8.945, 3.138], [2.798, 10.475, 10.949], [5.417, 4.954, 7.402], [10.17, 10.704, 0.663], [4.716, 1.991, 3.263], [4.718, 5.45, 3.449], [7.924, 5.364, 7.994], [7.509, 10.89, 0.714], [7.1, 5.182, 5.38], [8.354, 1.889, 4.834], [4.059, 6.544, 1.152], [7.406, 7.097, 3.404], [9.111, 3.6, 2.818], [3.759, 3.912, 1.593], [10.089, 3.931, 8.639], [5.043, 0.634, 10.892], [9.499, 10.209, 9.262], [10.202, 8.217, 0.14], [2.356, 2.88, 3.624], [4.871, 0.985, 5.768], [3.708, 9.109, 2.118], [3.152, 8.44, 9.544], [7.956, 9.647, 7.339], [10.138, 8.057, 7.431], [7.191, 0.524, 9.272], [0.736, 10.193, 5.264], [4.523, 0.006, 8.106], [5.501, 10.523, 3.638], [6.168, 4.802, 1.23], [0.479, 4.585, 3.309], [10.052, 5.844, 1.535], [0.43, 7.655, 5.283], [3.031, 0.112, 4.121], [7.237, 3.052, 6.924], [8.607, 9.288, 2.358], [0.08, 5.585, 7.085], [9.021, 0.935, 2.591], [1.956, 8.153, 0.634], [2.533, 0.476, 6.621], [3.433, 6.478, 5.652], [9.415, 5.822, 4.193], [1.174, 3.009, 8.103], [1.788, 7.527, 7.458], [9.614, 6.21, 9.883], [3.212, 4.442, 8.872], [3.043, 9.081, 5.72], [4.704, 6.474, 9.486], [2.603, 7.013, 3.188], [9.841, 3.269, 6.325], [4.447, 7.97, 7.567], [8.877, 1.022, 7.358], [8.04, 7.415, 5.942], [5.559, 4.008, 9.859], [6.146, 8.686, 1.864], [6.861, 2.32, 0.328], [2.857, 1.919, 9.85], [4.905, 7.975, 4.113], [1.132, 3.75, 5.795], [9.558, 9.297, 5.164], [8.107, 4.329, 10.434], [0.884, 9.498, 9.844]], "P": [[3.997, 0.903, 7.082], [10.981, 8.988, 4.579], [4.666, 7.978, 9.105], [2.211, 9.165, 10.513]], "Si": [[2.308, 10.466, 5.39], [0.946, 3.347, 4.273], [4.563, 0.688, 4.186], [9.351, 2.155, 3.575], [6.694, 3.876, 11.008], [2.666, 2.937, 8.592], [3.918, 6.68, 4.134], [8.581, 2.292, 6.394], [5.088, 9.115, 2.972], [8.894, 8.625, 6.534], [8.337, 10.889, 8.342], [8.84, 10.718, 1.622], [3.413, 2.6, 2.472], [0.074, 3.903, 7.196], [9.472, 6.794, 0.345], [10.359, 9.648, 10.486], [7.592, 8.051, 2.112], [9.997, 4.983, 2.919], [0.321, 7.12, 6.862], [3.049, 7.67, 1.781], [6.647, 0.818, 10.776], [3.484, 0.959, 10.973], [4.737, 4.95, 8.86], [7.987, 6.365, 4.715], [6.943, 4.647, 6.914], [8.969, 4.903, 9.173], [4.717, 5.189, 1.834], [3.137, 7.751, 6.609]]}}, "structure_relaxed_by_dft": {"cubic_cell_side_angstrom": 11.035, "positions_angstrom": {"O": [[5.709, 8.793, 9.7], [3.006, 1.485, 1.382], [10.919, 2.124, 4.003], [3.778, 2.382, 7.489], [7.969, 7.2, 0.788], [0.141, 8.971, 3.148], [2.799, 10.478, 10.961], [5.422, 4.956, 7.417], [10.179, 10.702, 0.667], [4.728, 2.005, 3.271], [4.733, 5.454, 3.461], [7.939, 5.365, 7.984], [7.512, 10.899, 0.723], [7.096, 5.187, 5.383], [8.359, 1.887, 4.837], [4.065, 6.554, 1.165], [7.402, 7.081, 3.378], [9.113, 3.61, 2.83], [3.782, 3.918, 1.594], [10.11, 3.945, 8.642], [5.05, 0.614, 10.895], [9.523, 10.222, 9.259], [10.223, 8.221, 0.13], [2.356, 2.884, 3.61], [4.873, 0.997, 5.775], [3.709, 9.126, 2.135], [3.156, 8.448, 9.569], [7.956, 9.653, 7.353], [10.125, 8.038, 7.427], [7.208, 0.525, 9.286], [0.738, 10.204, 5.274], [4.559, 0.016, 8.108], [5.511, 10.538, 3.647], [6.188, 4.811, 1.236], [0.475, 4.597, 3.319], [10.039, 5.856, 1.542], [0.429, 7.676, 5.286], [3.037, 0.123, 4.131], [7.24, 3.051, 6.929], [8.606, 9.293, 2.367], [0.095, 5.581, 7.066], [9.028, 0.935, 2.59], [1.963, 8.165, 0.645], [2.555, 0.465, 6.641], [3.453, 6.488, 5.673], [9.417, 5.834, 4.205], [1.178, 2.993, 8.102], [1.782, 7.54, 7.468], [9.615, 6.215, 9.887], [3.211, 4.435, 8.884], [3.041, 9.088, 5.718], [4.686, 6.485, 9.479], [2.613, 7.025, 3.208], [9.843, 3.274, 6.334], [4.438, 7.998, 7.587], [8.883, 1.019, 7.359], [8.014, 7.443, 5.917], [5.556, 4.023, 9.878], [6.141, 8.691, 1.86], [6.849, 2.319, 0.328], [2.861, 1.899, 9.852], [4.92, 7.985, 4.123], [1.135, 3.726, 5.797], [9.569, 9.309, 5.177], [8.111, 4.319, 10.425], [0.894, 9.505, 9.856]], "P": [[4.013, 0.903, 7.093], [10.988, 9.007, 4.587], [4.663, 7.989, 9.119], [2.215, 9.169, 10.532]], "Si": [[2.31, 10.479, 5.397], [0.949, 3.347, 4.266], [4.572, 0.697, 4.191], [9.353, 2.157, 3.572], [6.7, 3.879, 11.019], [2.668, 2.93, 8.603], [3.933, 6.686, 4.15], [8.587, 2.289, 6.398], [5.097, 9.127, 2.981], [8.885, 8.629, 6.535], [8.347, 10.897, 8.35], [8.848, 10.723, 1.627], [3.425, 2.605, 2.469], [0.08, 3.899, 7.196], [9.477, 6.803, 0.338], [10.372, 9.657, 10.49], [7.591, 8.058, 2.1], [10.0, 4.996, 2.929], [0.319, 7.122, 6.859], [3.052, 7.682, 1.796], [6.652, 0.813, 10.787], [3.492, 0.946, 10.982], [4.734, 4.957, 8.873], [7.976, 6.37, 4.706], [6.943, 4.647, 6.915], [8.977, 4.907, 9.172], [4.735, 5.2, 1.843], [3.137, 7.765, 6.62]]}}, "run_times": ["melt and quench on the learned potential PET-MAD-S 1.6, 4 runs (102 atoms): 7,187 to 7,778 s each on 4 vCPUs (AMD EPYC).", "r²SCAN+rVV10 relaxation in VASP, 6 runs (98 to 102 atoms): 264 to 1,124 s each on 16 vCPUs (AMD EPYC, Intel Xeon).", "r²SCAN response to a field in VASP, 4 runs (98 to 102 atoms): 877 to 1,193 s each on 16 vCPUs (AMD EPYC, Intel Xeon).", "r²SCAN+rVV10 force constants in VASP, 4 runs (98 to 102 atoms): 394 to 978 s each on 16 vCPUs (AMD EPYC).", "r²SCAN+rVV10 elastic constants in VASP, 6 runs (98 to 102 atoms): 722 to 1,436 s each on 16 vCPUs (AMD EPYC, Intel Xeon).", "HSE06 levels in VASP, 4 runs (98 to 102 atoms): 115 to 162 s each on 16 vCPUs (AMD EPYC, Intel Xeon).", "r²SCAN optical spectrum in VASP, 4 runs (98 to 102 atoms): 301 to 1,085 s each on 16 vCPUs (AMD EPYC, Intel Xeon).", "melt and quench on the learned potential PET-MAD-S 1.6 (with VASP's single points, to correct its pressure), 2 runs (98 atoms): 4,792 to 4,874 s each on 4 vCPUs (AMD EPYC).", "r²SCAN response to a field in VASP (again, by damped steps, as the Born charges had missed their sum rule), 2 runs (98 to 102 atoms): 1,338 to 2,872 s each on 16 vCPUs (AMD EPYC, Intel Xeon)."]}